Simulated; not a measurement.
{"formula": "SrGeS2", "space_group": "Pmc2_1", "property": "relaxed structure and formation energy", "method": {"name": "r²SCAN", "program": "dft", "known_error": "On compounds other than oxides and halides in our tests, it missed measured formation enthalpies by 0.06 eV per atom and volumes by 1.6% on average. Its competing phases and elements may have used any of our builds. Put on one zero, their energies agreed within 0.13 meV per atom in nine of ten, but about one magnetic run in fifty ended in another state."}, "notes": ["A learned potential took the relaxation's first steps, and DFT finished it. No distortion of lower symmetry was looked for, except any that an order of spins or orbitals brings, so the crystal may be unstable against one.", "The hull is built from a list of measured and predicted phases of these elements, in the same method. Most of those were relaxed by a learned potential and then loosely by DFT, which in a few left the potential's cell as it was.", "A label such as S1 counts that element's sites, in the structure's order.", "Our list of phases has no other structure of this formula, so none was compared."], "structure": {"cell": {"a": 4.06, "b": 4.169, "c": 11.109}, "sites": [["Sr", "2a", 0, 0.1999, 0], ["Ge", "2b", 0.5, 0.3764, 0.2337], ["S", "2a", 0, 0.2718, 0.7201], ["S", "2b", 0.5, 0.3023, 0.4368]], "relaxed_in": "r²SCAN", "before_relaxation": {"source": "a calculated one from the Open Quantum Materials Database", "space_group": "Pmc2_1", "cell": {"a": 4.091, "b": 4.175, "c": 11.225}, "sites": [["Sr", "2a", 0, 0.1759, 0], ["Ge", "2b", 0.5, 0.3913, 0.2374], ["S", "2a", 0, 0.2525, 0.724], ["S", "2b", 0.5, 0.3283, 0.4431]]}}, "values": {"formation_energy_eV_per_atom": -1.364, "energy_above_hull_meV_per_atom": 68, "cohesive_energy_eV_per_atom": 4.26, "band_gap_eV": 1.08, "gap_is_direct": false, "least_direct_gap_eV": 1.13, "density_g_per_cm3": 3.96, "volume_Å3_per_atom": 23.5, "magnetic_order": "none", "dimensions_of_bonding": 3, "is_polar": true, "nearest_neighbours_Å": {"Ge–S": 2.28, "Sr–S": 2.99}, "neighbours": {"Sr": "7 S at 2.99 to 3.29 Å", "Ge": "3 S (1 at 2.28 and 2 at 2.51 Å) [GeS₃ trigonal pyramid]", "S1": "2 Ge at 2.51 Å (108° apart) and 3 Sr (1 at 3.12, 1 at 3.14 and 1 at 3.29 Å)", "S2": "1 Ge at 2.28 Å and 4 Sr (2 at 2.99 and 2 at 3.00 Å)"}, "shortest_distances_of_other_pairs_Å": {"Sr–Ge": 3.38}, "lowest_mixture_of_other_formulas": [{"formula": "Sr2GeS4", "space_group": "Ama2", "share_of_atoms": 0.875, "formation_energy_eV_per_atom": -1.637, "structure_is_by_analogy": true}, {"formula": "Ge", "share_of_atoms": 0.125}], "energy_above_that_mixture_meV_per_atom": 68}, "notes_on_the_results": {"notes": ["Through its 7 S, Sr shares faces with 2 Sr, edges with 2 Sr and 2 Ge, and corners with 8 Sr and 6 Ge. Through its 3 S, Ge shares edges with 2 Sr, and corners with 6 Sr and 2 Ge (Ge–S–Ge 108°).", "The formation energy is relative to fcc Sr (ferromagnetic in r²SCAN, unlike the real metal; the moments lower that metal by about 8 meV per Sr atom), diamond Ge and orthorhombic S₈.", "No moments survive from a start with parallel spins.", "The band gap is indirect, from a point near k = (0.08, 0.5, 0) to the zone-boundary point k = (0, 0.5, 0). At their nearest, the two edges' k-points lie 0.13 Å⁻¹ apart. The least direct gap lies at a point near k = (0.04, 0.5, 0). Here k is in the reciprocal axes of the conventional cell.", "At its size, the gap in r²SCAN is typically 20 to 40% too narrow, by our tests, and can be under half the real one."]}, "run_times": {"relaxation_and_ground_state": ["The learned potential PET-MAD, first guess at the structure, which DFT may not use (8 atoms): 12 s on 4 vCPUs (AMD EPYC).", "r²SCAN single point, 2 runs (8 atoms): 14 s (50 k-points, spin-polarised) and 15 s (196 k-points) on 4 vCPUs (AMD EPYC).", "r²SCAN relaxation (8 atoms, 50 k-points, 6 steps): 14 s on 4 vCPUs (AMD EPYC).", "r²SCAN single point with band energies, 4 runs (8 atoms, 50 k-points): from 8 s (bands at 8 k-points) to 16 s (bands at 86 k-points) on 4 vCPUs (AMD EPYC), summing to 41 s.", "Together these used 6.4 vCPU-minutes."]}}